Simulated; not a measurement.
{"formula": "Ce3Y2ThS6", "space_group": "C2/m", "property": "magnetic ground state among collinear orders", "method": {"name": "r²SCAN", "program": "dft", "known_error": "On compounds of Ce, Yb and the actinides in our tests, it told rightly whether a magnet has a net moment or is an antiferromagnet in 29 of 41, and gave moments to 30 of 43 that have no magnetic order. Its competing phases and elements may have used any of our builds. Put on one zero, their energies agreed within 0.13 meV per atom in nine of ten, but about one magnetic run in fifty ended in another state."}, "notes": ["The moments are spins alone, and a site's is that within a sphere whose radius is about 0.4 of its atom's shortest bond.", "A label such as Ce1 counts that element's sites, in the structure's order.", "The values with spin–orbit coupling rest on a further run, with no atom moved and the spins started along c. All the others leave it out. A small change in Ce's spin doesn't show that the coupling matters little.", "r²SCAN leaves the 4f electron of trivalent Ce at the Fermi level, which can make an insulator a metal. A partly filled 4f shell has several states in r²SCAN, and a calculation can end in one that is up to 0.1 eV per atom above the lowest.", "r²SCAN can give a metal moments that are too large, or that the real one lacks, and can choose the wrong order.", "The moment on Ce is the spin alone, without the orbital moment, which opposes the spin and is usually larger."], "caution": "Some of these results are doubtful; see the notes after them.", "values": {"magnetic_order": "antiferromagnetic", "kind_of_order_is_decided_in_this_method": false, "net_moment_μB_per_formula_unit": 0.0, "site_moments_μB": {"Ce1": [0.95, -0.95], "Ce2": [1.02, -1.02]}, "with_spin_orbit": {"sizes_of_spin_moments_μB": {"Ce": 0.97}}, "without_it_on_the_same_k_points": {"sizes_of_spin_moments_μB": {"Ce": 0.99}}, "list_of_orders": [{"order": "the ground state's order (spins opposed in all of the Ce1–Ce1 pairs at 4.00 Å, none of the Ce2–Ce2 pairs at 6.91 Å, 2/3 at 6.96 Å, half of the Ce1–Ce2 pairs at 6.97 Å, all at 6.99 Å and none at 7.03 Å)", "energy_meV_per_magnetic_atom": -9.2}, {"order": "spins opposed in all of the Ce1–Ce1 pairs at 4.00 Å, all of the Ce2–Ce2 pairs at 6.91 Å, 2/3 at 6.96 Å, half of the Ce1–Ce2 pairs at 6.97 Å, all at 6.99 Å and all at 7.03 Å", "energy_meV_per_magnetic_atom": -8.4}, {"order": "spins opposed in all of the Ce1–Ce1 pairs at 4.00 Å, none of the Ce2–Ce2 pairs at 6.91 Å, 1/3 at 6.96 Å, half of the Ce1–Ce2 pairs at 6.97 Å, half at 6.99 Å and half at 7.03 Å", "energy_meV_per_magnetic_atom": -8.3}, {"order": "parallel spins", "energy_meV_per_magnetic_atom": 0}]}, "structure": {"cell": {"a": 17.542, "b": 4.001, "c": 8.1, "beta": 103.14}, "sites": [["Ce", "2a", 0, 0, 0], ["Ce", "4i", 0.3368, 0, 0.6672], ["Y", "4i", 0.3338, 0, 0.1668], ["Th", "2c", 0, 0, 0.5], ["S", "4i", 0.1708, 0, 0.075], ["S", "4i", 0.1685, 0, 0.5967], ["S", "4i", 0.4945, 0, 0.2473]], "relaxed_in": "r²SCAN", "starting_structure": "a calculated one from the Alexandria database"}, "ground_state": {"method": "r²SCAN", "program": "dft", "energy_above_hull_meV_per_atom": 8}, "notes_on_the_results": {"notes": ["By their coarse meshes of k-points, the list's energies can be several meV off.", "The magnetic order is undecided, since the lowest states are too close to rank with confidence. One of them has a net moment of 3.6 μB per formula unit, and the values are for another. Spins are opposed in half of the Ce1–Ce2 pairs at 3.99 Å and in all of the Ce1–Ce1 pairs at 4.00 Å. The spins form alternating (111) layers, 3.4 Å apart.", "This is the lowest state found from 15 collinear starts. The list's distances and energies, per Ce, are from rougher runs with fewer k-points, on the structure relaxed from parallel spins. With the two compared states relaxed and with the full k-points, this state lies 3.7 meV per Ce below parallel spins. The list leaves out further states, from −3.9 up."]}}